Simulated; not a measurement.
{"material": "amorphous Si₆₈B₃₂ oxide", "nominal_atomic_percent": {"B": 11.27, "O": 64.79, "Si": 23.94}, "how_its_cells_were_made": "The learned potential PET-MAD-S 1.6 cooled 6 melts of about 100 atoms (starting temperature 4200 to 4500 K) at 120 K/ps, with its pressure corrected to DFT's, to 45% of their starting temperature, and then to 300 K in a few ps. VASP, in r²SCAN+rVV10 without spin, then relaxed each glass's atoms and volume at 0 K. Springs kept the hot anions from pairing. So fast a quench leaves more disorder than a real glass has, and the composition may really crystallise or unmix.", "caution": "Some of these results are doubtful; see the notes after them.", "cells": 6, "density": {"method": "The volume that VASP's r²SCAN+rVV10 gave after the learned potential's quench.", "known_error": "It was 4% from the measured density (root mean square) in 45 oxide glasses and dense films.", "g_per_cm3": 2.13}, "thermal_conductivity": {"method": "Calculated by the harmonic theory of Allen and Feldman, in r²SCAN+rVV10 without spin, by our plane-wave PAW DFT code. That relaxed each cell's atoms again at its volume, to 0.003 eV/Å, and found its force constants by perturbation theory, at 500 eV and Γ. They were interpolated to 4×4×4 wavevectors, with the long-ranged forces of the Born charges. A mode's diffusivity sums its couplings to the others by the heat flux, and we gave that sum's delta function a Gaussian's standard deviation of 1.6 to 1.7 meV, which is four spacings of the lower half of the modes. The modes have Bose–Einstein statistics, and the structure is frozen at every temperature. Anharmonicity, the long free paths of sound waves, any electrons' heat and a film's interfaces are left out.", "known_error": "It usually reads low, and it failed its check on films. For about 55 bulk oxide glasses at room temperature, it gave a median 0.8 of the measured value, and 0.65 to 1.1 for eight in ten. About a quarter of those were measured as diffusivities, which we multiplied by our own heat capacities. For 19 oxide and nitride films the median was 0.8 too, but that range was 0.5 to 1.6, and it predicted the changes between one laboratory's films no better than assuming none. In–Zn and In–Ga–Zn oxides read 0.45 to 0.75, and no oxide of Hf or Zr could be checked. Other temperatures are nearly unchecked, and the cold values can be much lower still, as Si₃N₄'s was at 100 K.", "numerical_tests": "In tests on three to fourteen oxide cells each, other k-points, a higher cutoff or HSE06 moved the value at 300 K by under 2%. Twice the atoms moved Al₂O₃'s by 2%, and SiO₂'s by −1 ± 8%. VASP's force constants, with our own sum, agreed within 3% in two cells.", "at_300_k_w_per_m_k": 0.781, "its_standard_error_over_the_cells": 0.03, "by_cell_at_300_k_w_per_m_k": {"1": 0.86, "2": 0.708, "3": 0.699, "4": 0.75, "5": 0.862, "6": 0.808}, "thermal_diffusivity_at_300_k_mm2_per_s": 0.477, "by_temperature_w_per_m_k": {"100 K": 0.387, "150 K": 0.534, "200 K": 0.641, "250 K": 0.72, "300 K": 0.781, "400 K": 0.868, "500 K": 0.924, "600 K": 0.963}}, "minimum_thermal_conductivity": {"method": "Cahill and Pohl's formula, for comparison, with the speeds of sound from Voigt's averages of VASP's r²SCAN+rVV10 elastic constants. For those a learned potential proposed how the ions follow a strain.", "known_error": "For about 75 oxides and nitrides, the value at 300 K was a median 1.0 times the measured one, and 0.7 to 1.6 for eight in ten. Such cells' Young's moduli average about a fifth under the measured ones, so the speeds are probably a tenth low.", "longitudinal_and_transverse_speeds_km_per_s": [5.25, 3.13], "at_300_k_w_per_m_k": 0.97, "at_high_temperature_w_per_m_k": 1.1}, "thermodynamics": {"method": "Our harmonic sums over the same r²SCAN+rVV10 modes of our DFT code, at constant volume.", "known_error": "They weren't checked against measurements. They leave out anharmonicity, expansion, the glass transition and the configurational entropy.", "heat_capacity_j_per_g_k": {"100 K": 0.279, "150 K": 0.429, "200 K": 0.558, "250 K": 0.67, "300 K": 0.767, "400 K": 0.92, "500 K": 1.03, "600 K": 1.11}, "vibrational_entropy_at_300_k_j_per_k_and_mole_of_atoms": 13.7, "zero_point_energy_mev_per_atom": 113.0}, "vibrations": {"method": "Our sums over the same harmonic r²SCAN+rVV10 modes and Allen–Feldman diffusivities of our DFT code, with the cells pooled. A participation ratio is 1 where all atoms share a mode's energy equally.", "known_error": "They weren't checked against measurements. In four cells of various glasses, VASP's wavenumbers agreed within about 5 cm⁻¹ (root mean square). So small a cell describes the lowest band poorly, and overstates a localised mode's participation ratio.", "columns": ["per cent of the modes", "their mean diffusivity in mm²/s", "per cent of the conductivity at 300 K", "their mean participation ratio at Γ", "per cent of the infrared intensity at Γ, by the Born charges of every cell"], "by_wavenumber_per_cm": {"0 to 100": [6.9, 0.779, 19.8, 0.43, 0.0], "100 to 200": [10.8, 0.675, 26.0, 0.47, 0.1], "200 to 300": [10.2, 0.54, 18.2, 0.44, 0.4], "300 to 400": [11.3, 0.452, 15.1, 0.46, 2.8], "400 to 500": [10.3, 0.323, 8.6, 0.42, 6.9], "500 to 600": [5.8, 0.245, 3.1, 0.35, 2.7], "600 to 700": [6.7, 0.306, 3.6, 0.28, 3.1], "700 to 800": [6.0, 0.304, 2.6, 0.3, 3.1], "800 to 900": [5.8, 0.151, 1.0, 0.21, 4.5], "900 to 1000": [4.8, 0.084, 0.3, 0.14, 8.5], "1000 to 1100": [6.6, 0.164, 0.7, 0.17, 27.1], "1100 to 1200": [6.2, 0.229, 0.7, 0.18, 13.9], "1200 to 1300": [2.1, 0.107, 0.1, 0.08, 3.7], "1300 to 1400": [3.4, 0.18, 0.1, 0.09, 12.8], "1400 to 1500": [2.7, 0.267, 0.1, 0.1, 9.1], "1500 to 1600": [0.2, 0.091, 0.0, 0.04, 0.7], "1600 to 1700": [0.1, 0.001, 0.0, 0.03, 0.0], "2000 to 2100": [0.1, 0.013, 0.0, 0.02, 0.2], "2100 to 2200": [0.1, 0.033, 0.0, 0.02, 0.3]}}, "dielectric_response": {"method": "Perturbation theory in r²SCAN+rVV10 by our DFT code, on a shifted 2×2×2 mesh, with the ions' part from the harmonic modes at Γ. One soft mode can dominate that part in a cell, so these are medians over every cell.", "known_error": "These weren't themselves checked against measurements. In 356 oxide cells both constants were a median 2% above those of a method in VASP, whose static constant erred by about 25% against measured oxides. That one was 1.6 to 1.8 times too high for five of nine films with much La or Zr, and only 0.4 to 0.6 of the four highest measured constants, those of Nb₂O₅, SrTa₂O₆, LaLuO₃ and a bismuth borate.", "electronic_dielectric_constant": 2.15, "static_dielectric_constant": 3.66, "mean_born_charges_e": {"B": 2.19, "O": -1.57, "Si": 3.23}}, "notes_on_the_results": {"caution": ["In these cells, as last relaxed in r²SCAN+rVV10 by our DFT code, boron has only two neighbours within 2 Å at 2 of 68 sites. The learned potential's fast quench often leaves such atoms, which a real glass needn't have. In r²SCAN+rVV10, cells with them typically have a harmonic mode at 1,800 to 2,100 cm⁻¹, which cells without them lack."]}, "run_times": ["r²SCAN+rVV10 relaxation, perturbation theory with a field and Allen–Feldman sums in our DFT code, 6 runs (97 to 102 atoms): 362 to 811 s each on 16 vCPUs (AMD EPYC)."]}